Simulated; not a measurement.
{"formula": "AgBi5Se8", "space_group": "F-43m", "property": "piezoelectric response", "method": {"name": "r²SCAN+rVV10, from the Berry phases and stresses of strained cells, the Born charges and the vibrations at Γ, at 0 K, with the response to a field in r²SCAN", "program": "dft", "known_error": "In our tests of r²SCAN on three crystals like wurtzite, d₃₃ was 2 to 20% from the measured one, and a soft crystal's coefficients, or those whose electrons' and atoms' parts largely cancel, can be much further off."}, "notes": ["The coefficients are the independent ones of one domain, in Voigt's notation, with x along a and y in the plane of a and b. e is for a held strain, and d for a free crystal. Both change sign in the inverted crystal.", "The values leave out spin–orbit coupling.", "The remaining notes are on the crystal's structure and ground state.", "r²SCAN+rVV10 puts Cu's and Ag's filled d levels too high, so such a compound's gap is typically 0.6 to 1.1 eV too narrow, and can close.", "With spin–orbit coupling a gap in r²SCAN+rVV10 is usually too narrow, so it needn't be nearer the real one than the gap without."], "caution": "Some of these results are doubtful; see the notes after them.", "values": {"largest_longitudinal_e_C_per_m2": 0.01, "largest_longitudinal_d_pC_per_N": 1.0, "largest_shear_d_pC_per_N": 1.7, "size_of_hydrostatic_d_pC_per_N": 0.0, "largest_longitudinal_g_mV_m_per_N": 4.4, "largest_thickness_coupling_k2_percent": 0.0, "largest_shear_thickness_coupling_k2_percent": 0.0, "largest_clamped_film_e31f_C_per_m2": 0.02, "largest_harvesting_figure_GPa": 0.0, "e_C_per_m2": {"e14": -0.01}, "d_pC_per_N": {"d14": -1.7}, "elastic_constants_GPa": {"C11": 58.1, "C12": 48.3, "C44": 7.8}}, "structure": {"cell": {"a": 12.026}, "sites": [["Ag", "4a", 0, 0, 0], ["Bi", "4c", 0.25, 0.25, 0.25], ["Bi", "16e", 0.6299, 0.6299, 0.6299], ["Se", "16e", 0.3832, 0.3832, 0.3832], ["Se", "16e", 0.8711, 0.8711, 0.8711]], "relaxed_in": "r²SCAN+rVV10", "starting_structure": "a calculated one from the Alexandria database"}, "ground_state": {"method": "r²SCAN+rVV10", "program": "dft", "energy_above_hull_meV_per_atom": 69, "magnetic_order": "none"}, "notes_on_the_results": {"notes": ["The longitudinal e is largest in size along [111], at −0.01 C/m². Of that, −0.23 comes from the electrons with the atoms held, and +0.22 from the atoms' shifts, to which the vibration at 87 cm⁻¹ (63% Se and 37% Bi, by kinetic energy) gives +0.21.", "A plate's most nearly longitudinal thickness vibration has a coupling k² of under 0.1%, however the plate is cut. A shear thickness vibration's k² is under 0.1% in any cut.", "In a film that its substrate holds in the plane, the transverse coefficient e₃₁,f, which is the charge on its faces for a stretch in the plane, is up to 0.02 C/m² in size, with the film's normal along (x, y, z) = (0.56, 0.56, 0.61). The harvesting figure e₃₁,f²/ε is under 0.1 GPa.", "In size, the largest longitudinal d is 1.0 pC/N, along [111]. The largest voltage coefficient g of a plate with electrodes on its faces, which is d over the free crystal's permittivity, both along its normal, is 4.4 mV m/N, along [111]. The largest shear coefficient of any cut is 1.7 pC/N in size, with the field along [001], and the shear in the plane normal to the field. The crystal isn't polar, so an equal pressure on all sides gives no polarisation.", "No total e here reaches 0.1 C/m², and two programs' values can differ by 0.02 C/m², so e and the figures that follow from it are rough."]}, "run_times": {"this_property": ["r²SCAN+rVV10 finite-difference Γ-point phonons with their ground state (14 atoms, 4×4×4 k-mesh): 4.0 min on 4 vCPUs (Intel Xeon 6975P-C).", "r²SCAN DFPT permittivity and Born charges with their ground state (14 atoms, 4×4×4 k-mesh, further k-points of its own for the field's response): 20 s on 16 vCPUs (AMD EPYC).", "r²SCAN+rVV10 single point with Berry-phase polarisation, 3 runs (14 atoms, 4×4×4 k-mesh): 34 to 68 s each on 4 vCPUs (Intel Xeon), summing to 2.6 min.", "Together these used 32 vCPU-minutes."]}}